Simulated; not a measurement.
{"formula": "SrCaFeO4", "space_group": "I4mm", "property": "phonon spectrum", "method": {"name": "harmonic phonons by finite displacements in r²SCAN+U", "program": "Our DFT code for the forces and phonopy 4.13 for the interpolation, with our own scripts for the force constants and sums", "known_error": "In our tests of r²SCAN, 11 of 136 crystals with a measured structure had an imaginary mode, and in 7 crystals whose lowest mode was at 20i to 73i cm⁻¹, VASP's lay within 9 cm⁻¹ of it."}, "notes": ["The force constants are from frozen waves at 4 distinct wavevectors, on a superlattice that is at least 7 Å across.", "The electrons are smeared by 0.15 eV, which weakens any anomaly that comes from the Fermi surface.", "The zone's boundary is listed only where a wave doubles the cell.", "r²SCAN can invent an imaginary mode in a magnetic metal: in our test it gave a stable ferromagnet (hcp Co) a large one, in two programs.", "The k-points can move a metal's low modes far: in our tests a denser mesh raised one by half in one metal, and made a large imaginary one real in another.", "The dispersion's lines are in the reciprocal axes of the conventional cell, and run from Γ up to the wave that doubles the primitive cell. A point with * is interpolated, which is least sure for the lowest branches, and can make a real mode imaginary. On a superlattice under 10 Å across, a low mode with * can be off by half or more, as one was in our test of HfVGe.", "A negative frequency is an imaginary one.", "Wavevectors q are in the reciprocal axes of the conventional cell.", "The remaining notes are on the crystal's structure and ground state.", "r²SCAN+U can choose the wrong magnetic order, or give one to a crystal that really has none."], "caution": "Some of these results are doubtful; see the notes after them.", "structure": {"cell": {"a": 3.807, "c": 12.115}, "sites": [["Sr", "2a", 0, 0, 0], ["Ca", "2a", 0, 0, 0.2861], ["Fe", "2a", 0, 0, 0.6462], ["O", "2a", 0, 0, 0.4825], ["O", "2a", 0, 0, 0.8037], ["O", "4b", 0, 0.5, 0.1493]], "relaxed_in": "r²SCAN+U (U = 2.5 eV on Fe)", "starting_structure": "a calculated one from the Alexandria database"}, "values": {"has_imaginary_modes": true, "most_imaginary_frequency_cm-1": -329, "most_imaginary_at": "q = (1/2, 1/2, 0)", "highest_frequency_cm-1": 612, "optical_frequencies_at_gamma_cm-1": [119, 119, 153, 153, 231, 251, 253, 253, 285, 285, 318, 327, 327, 382, 458, 562, 611, 611], "frequencies_at_zone_boundary_cm-1": {"q = (1/2, 1/2, 0)": [-329, -43, 47, 128, 138, 151, 152, 168, 178, 221, 222, 245, 287, 288, 367, 395, 407, 428, 433, 460, 511], "q = (1/2, 0, 1/2)": [-198, 116, 120, 126, 128, 153, 158, 182, 220, 247, 260, 288, 303, 318, 332, 362, 380, 444, 463, 540, 596], "q = (0, 0, 1)": [78, 78, 108, 108, 153, 153, 165, 188, 238, 245, 245, 285, 285, 318, 327, 327, 351, 435, 592, 612, 612]}, "dispersion_cm-1": {"(ζ, 0, 0)": {"ζ = 0": [0, 0, 0, 119, 119, 153, 153, 231, 251, 253, 253, 285, 285, 318, 327, 327, 382, 458, 562, 611, 611], "ζ = 1/4*": [49, 79, 94, 124, 138, 143, 153, 197, 233, 252, 259, 287, 293, 329, 366, 376, 397, 449, 465, 544, 605], "ζ = 1/2*": [-198, 108, 116, 125, 137, 155, 158, 182, 216, 245, 260, 291, 303, 318, 331, 362, 387, 425, 474, 539, 597], "ζ = 3/4*": [91, 99, 102, 120, 143, 155, 181, 192, 232, 242, 251, 286, 294, 329, 338, 357, 404, 427, 467, 569, 604], "ζ = 1": [78, 78, 108, 108, 153, 153, 165, 188, 238, 245, 245, 285, 285, 318, 327, 327, 351, 435, 592, 612, 612]}, "(ζ, ζ, 0)": {"ζ = 0": [0, 0, 0, 119, 119, 153, 153, 231, 251, 253, 253, 285, 285, 318, 327, 327, 382, 458, 562, 611, 611], "ζ = 1/8*": [26, 67, 87, 119, 126, 146, 156, 217, 241, 245, 270, 272, 294, 337, 352, 358, 379, 453, 547, 558, 582], "ζ = 1/4*": [-75, 98, 102, 122, 136, 151, 157, 203, 224, 230, 247, 285, 336, 366, 372, 387, 399, 411, 442, 492, 534], "ζ = 3/8*": [-242, 50, 75, 134, 143, 146, 169, 184, 187, 221, 222, 267, 286, 330, 375, 397, 403, 415, 419, 459, 517], "ζ = 1/2": [-329, -43, 47, 128, 138, 151, 152, 168, 178, 221, 222, 245, 287, 288, 367, 395, 407, 428, 433, 460, 511]}, "(0, 0, ζ)": {"ζ = 0": [0, 0, 0, 119, 119, 153, 153, 231, 251, 253, 253, 285, 285, 318, 327, 327, 382, 458, 562, 611, 611], "ζ = 1/4*": [26, 26, 46, 118, 118, 153, 153, 229, 249, 252, 252, 285, 285, 318, 327, 327, 377, 455, 567, 611, 611], "ζ = 1/2*": [50, 50, 92, 116, 116, 153, 153, 222, 246, 249, 249, 285, 285, 318, 327, 327, 365, 448, 577, 612, 612], "ζ = 3/4*": [69, 69, 111, 111, 135, 153, 153, 207, 241, 246, 246, 285, 285, 318, 327, 327, 354, 439, 588, 612, 612], "ζ = 1": [78, 78, 108, 108, 153, 153, 165, 188, 238, 245, 245, 285, 285, 318, 327, 327, 351, 435, 592, 612, 612]}}, "density_of_states": {"bin_width_cm-1": 40, "percent_of_modes": [1, 3, 8, 14, 9, 9, 7, 9, 7, 9, 7, 5, 1, 5, 3, 1], "percent_imaginary": 3.4}, "mean_frequency_cm-1": null, "zero_point_energy_meV_per_atom": null, "vibrational_entropy_J_per_K_mol_atoms": null, "isochoric_heat_capacity_J_per_K_mol_atoms": null}, "ground_state": {"method": "r²SCAN+U", "program": "our DFT code", "energy_above_hull_meV_per_atom": 26, "magnetic_order": "ferromagnetic"}, "notes_on_the_results": {"notes": ["The imaginary modes weren't calculated again with more k-points, although too few can make one where the bands are steep.", "There are imaginary modes at 2 of the 4 wavevectors that were calculated. The lowest calculated mode is 329i cm⁻¹ at q = (1/2, 1/2, 0). It has 100% of its kinetic energy on O, and moves the atoms mostly perpendicular to c. O moves furthest. So the crystal, as calculated, would distort at 0 K.", "The sums over the modes don't count as values, since they need every mode to be real. With every imaginary mode, which is 3.4% of all, taken as a real one of the same size, the sums over the zone give a mean frequency of 276 cm⁻¹, a zero-point energy of 51.3 meV per atom, and at 298 K an entropy of 23.9 and a heat capacity of 21.1 J/(K·mol of atoms).", "It's calculated as a metal, without LO–TO splitting, so if the real crystal has a gap, the top of each band of modes may be too low.", "The forces are those of its calculated ferromagnetic order at 0 K.", "The remaining notes are on the crystal's structure and ground state.", "The Fe ions lie on a symmetry axis and, by a rough count from the net moment, may have their d level partly filled, and no run started from a Jahn–Teller distortion that alternates from ion to ion. So r²SCAN+U could have missed a gap that needs such a distortion, or an order of the orbitals or charges.", "The crystal comes out as a metal with its U, which suits insulators: a U favours moments, and an order of charges or orbitals that would open a gap can be missed."]}, "run_times": {"this_property": ["Our DFT code, r²SCAN+U single point (7 atoms, 1,024 k-points, spin-polarised): 34 s on 4 vCPUs (AMD EPYC).", "Our DFT code, r²SCAN+U single point, 39 runs (spin-polarised): from 24 s (7 atoms, 1,024 k-points) to 78 s (14 atoms, 512 k-points) on 16 vCPUs (AMD EPYC), summing to 31 min.", "phonopy, phonon spectrum and thermal properties from given force constants (7 atoms): 1 s on 4 vCPUs (Intel Xeon).", "phonopy, phonon density of states from given force constants (7 atoms): 1 s on 4 vCPUs (Intel Xeon).", "phonopy, phonon dispersion from given force constants (7 atoms): 1 s on 4 vCPUs (Intel Xeon).", "Together these used 8.4 vCPU-hours."]}}